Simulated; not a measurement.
{"formula": "PbSbF7", "space_group": "P-1", "property": "phonon spectrum", "method": {"name": "harmonic phonons by finite displacements in r²SCAN+rVV10", "program": "The DFT code for the forces and phonopy 4.13 for the interpolation, with our own scripts for the force constants and sums", "known_error": "In our tests of r²SCAN on insulators without moments, the highest optical frequency at Γ, without any longitudinal shift, was typically 1.3% from the measured one (91 crystals) and the entropy at 298 K 1.2% (62), with nine in ten within about 6 and 4%, but one soft polar mode was 30% too low."}, "notes": ["The force constants are from frozen waves at 8 distinct wavevectors, on a superlattice that is at least 9 Å across.", "The LO–TO splitting is from Born charges and ε∞ found by perturbation theory with r²SCAN.", "The optical frequencies at Γ are without the shift of the longitudinal modes.", "The sums over the modes are given whether or not the crystal survives to each temperature, and leave out anharmonicity and thermal expansion.", "An instability between the calculated wavevectors could be missed, as could a weak one to a uniform strain.", "The Debye temperature is that of a Debye spectrum with the same mean frequency, and can lie far from the usual one, which rests on the sound waves.", "The dispersion's lines are in the reciprocal axes of the conventional cell, and run from Γ up to the wave that doubles the primitive cell. A point with * is interpolated, which is least sure for the lowest branches, and can make a real mode imaginary. At ζ = 0 the longitudinal modes have their shift for that direction. On a superlattice under 10 Å across, a low mode with * can be off by half or more, as one was in our test of HfVGe.", "Wavevectors q are in the reciprocal axes of the conventional cell.", "The vibrations are calculated without spin–orbit coupling, which can shift them with such heavy atoms.", "The remaining notes are on the crystal's structure and ground state.", "Without spin–orbit coupling, the gap in r²SCAN+rVV10 of a halide of Tl or Pb is typically about 10% too narrow."], "caution": "Some of these results are doubtful; see the notes after them.", "structure": {"cell": {"a": 4.682, "b": 7.351, "c": 7.562, "alpha": 106.57, "beta": 102.34, "gamma": 90.37}, "sites": [["Pb", "2i", 0.1668, 0.3529, 0.295], ["Sb", "2i", 0.352, 0.1832, 0.7824], ["F", "2i", 0.049, 0.0551, 0.8398], ["F", "2i", 0.1124, 0.1857, 0.5456], ["F", "2i", 0.2093, 0.4188, 0.8987], ["F", "2i", 0.2809, 0.5641, 0.5916], ["F", "2i", 0.3458, 0.6858, 0.2743], ["F", "2i", 0.4126, 0.8016, 0.976], ["F", "2i", 0.4838, 0.9458, 0.6688]], "relaxed_in": "r²SCAN+rVV10", "starting_structure": "a calculated one from the Materials Project"}, "values": {"has_imaginary_modes": false, "highest_frequency_cm-1": 695, "optical_frequencies_at_gamma_cm-1": [35, 41, 48, 54, 70, 73, 88, 93, 102, 111, 118, 123, 125, 125, 136, 142, 175, 178, 195, 199, 205, 206, 213, 220, 248, 255, 256, 260, 266, 269, 272, 292, 294, 297, 303, 308, 317, 321, 343, 548, 556, 559, 568, 621, 624, 631, 634, 635, 646, 647, 652], "highest_longitudinal_frequency_at_gamma_cm-1": 695, "frequencies_at_zone_boundary_cm-1": {"q = (0, 0, 1/2)": [23, 31, 40, 46, 49, 50, 55, 60, 68, 79, 100, 105, 111, 114, 119, 128, 130, 139, 148, 172, 182, 192, 198, 202, 206, 213, 219, 250, 254, 258, 262, 268, 273, 284, 291, 299, 304, 310, 311, 314, 321, 369, 549, 555, 561, 564, 625, 628, 633, 633, 642, 651, 659, 669], "q = (0, 1/2, 0)": [26, 32, 40, 42, 52, 57, 62, 68, 82, 82, 89, 106, 112, 112, 121, 123, 131, 132, 142, 171, 191, 191, 194, 203, 210, 215, 223, 248, 256, 256, 271, 273, 277, 286, 288, 291, 298, 304, 314, 316, 319, 358, 552, 552, 558, 561, 621, 625, 633, 634, 638, 643, 663, 690], "q = (0, 1/2, 1/2)": [26, 38, 39, 42, 50, 52, 55, 67, 84, 89, 94, 104, 112, 113, 124, 127, 135, 137, 142, 173, 187, 191, 198, 201, 203, 215, 224, 247, 255, 257, 265, 275, 275, 284, 288, 292, 297, 308, 314, 319, 319, 351, 549, 553, 556, 559, 619, 626, 631, 634, 637, 643, 673, 692], "q = (1/2, 0, 0)": [43, 51, 53, 57, 60, 73, 83, 85, 87, 92, 94, 101, 108, 109, 115, 116, 139, 152, 173, 175, 178, 183, 198, 201, 206, 220, 248, 249, 259, 266, 269, 269, 276, 284, 285, 294, 303, 303, 312, 312, 339, 341, 547, 555, 558, 570, 622, 627, 631, 636, 642, 644, 656, 671], "q = (1/2, 1/2, 1/2)": [45, 48, 50, 57, 68, 76, 79, 82, 83, 86, 98, 107, 109, 110, 120, 123, 145, 146, 175, 176, 177, 181, 194, 200, 203, 209, 248, 255, 264, 266, 267, 271, 283, 285, 286, 290, 299, 305, 311, 312, 336, 338, 550, 552, 579, 582, 620, 628, 632, 634, 643, 645, 647, 653], "q = (1/2, 0, 1/2)": [46, 51, 52, 53, 63, 77, 79, 81, 83, 92, 96, 101, 109, 112, 113, 124, 140, 149, 172, 176, 180, 181, 194, 203, 212, 215, 250, 251, 261, 264, 268, 273, 275, 282, 288, 292, 299, 308, 308, 311, 338, 342, 551, 556, 562, 568, 624, 624, 634, 635, 642, 644, 651, 673], "q = (1/2, 1/2, 0)": [48, 48, 50, 52, 68, 75, 78, 79, 87, 91, 91, 107, 108, 111, 119, 121, 145, 149, 172, 176, 179, 180, 190, 202, 210, 213, 247, 250, 262, 265, 266, 267, 282, 283, 292, 292, 296, 307, 309, 315, 336, 341, 551, 552, 571, 579, 623, 628, 632, 637, 640, 644, 652, 652]}, "dispersion_cm-1": {"(ζ, 0, 0)": {"ζ = 0": [0, 0, 0, 41, 47, 52, 64, 71, 73, 88, 93, 103, 111, 118, 124, 125, 134, 142, 175, 175, 195, 195, 200, 205, 207, 213, 220, 255, 256, 256, 264, 269, 272, 292, 294, 297, 303, 305, 313, 317, 321, 344, 548, 556, 559, 568, 624, 625, 633, 634, 646, 647, 652, 672], "ζ = 1/4*": [22, 27, 50, 54, 58, 67, 70, 77, 82, 87, 93, 106, 108, 111, 116, 127, 134, 140, 172, 176, 192, 194, 200, 203, 207, 215, 227, 254, 260, 262, 262, 275, 281, 283, 290, 294, 300, 305, 310, 317, 328, 343, 547, 556, 561, 566, 624, 626, 631, 635, 644, 648, 652, 672], "ζ = 1/2": [43, 51, 53, 57, 60, 73, 83, 85, 87, 92, 94, 101, 108, 109, 115, 116, 139, 152, 173, 175, 178, 183, 198, 201, 206, 220, 248, 249, 259, 266, 269, 269, 276, 284, 285, 294, 303, 303, 312, 312, 339, 341, 547, 555, 558, 570, 622, 627, 631, 636, 642, 644, 656, 671]}, "(0, ζ, 0)": {"ζ = 0": [0, 0, 0, 36, 41, 47, 61, 73, 83, 88, 93, 111, 114, 118, 124, 125, 126, 136, 142, 175, 184, 195, 200, 205, 207, 213, 223, 248, 256, 258, 261, 269, 272, 288, 294, 297, 301, 303, 308, 317, 321, 359, 548, 556, 559, 569, 622, 624, 634, 634, 636, 647, 652, 692], "ζ = 1/4*": [18, 21, 36, 40, 41, 53, 59, 68, 83, 86, 92, 109, 113, 115, 122, 125, 128, 135, 142, 172, 188, 194, 196, 204, 209, 214, 223, 248, 255, 258, 265, 272, 273, 287, 291, 294, 299, 304, 311, 317, 320, 359, 549, 556, 557, 566, 621, 625, 633, 634, 636, 646, 658, 691], "ζ = 1/2": [26, 32, 40, 42, 52, 57, 62, 68, 82, 82, 89, 106, 112, 112, 121, 123, 131, 132, 142, 171, 191, 191, 194, 203, 210, 215, 223, 248, 256, 256, 271, 273, 277, 286, 288, 291, 298, 304, 314, 316, 319, 358, 552, 552, 558, 561, 621, 625, 633, 634, 638, 643, 663, 690]}, "(0, 0, ζ)": {"ζ = 0": [0, 0, 0, 35, 41, 47, 60, 73, 87, 88, 93, 103, 111, 118, 123, 125, 126, 137, 142, 175, 180, 195, 199, 205, 207, 213, 221, 250, 256, 256, 263, 269, 272, 284, 294, 297, 303, 306, 312, 317, 321, 371, 548, 556, 559, 571, 624, 625, 632, 634, 646, 647, 652, 675], "ζ = 1/4*": [17, 20, 32, 39, 41, 48, 57, 67, 75, 88, 97, 104, 111, 116, 121, 125, 130, 134, 147, 174, 181, 194, 198, 204, 206, 213, 220, 250, 255, 257, 262, 268, 273, 284, 292, 298, 303, 307, 312, 316, 321, 370, 548, 555, 560, 567, 624, 627, 632, 634, 644, 650, 655, 672], "ζ = 1/2": [23, 31, 40, 46, 49, 50, 55, 60, 68, 79, 100, 105, 111, 114, 119, 128, 130, 139, 148, 172, 182, 192, 198, 202, 206, 213, 219, 250, 254, 258, 262, 268, 273, 284, 291, 299, 304, 310, 311, 314, 321, 369, 549, 555, 561, 564, 625, 628, 633, 633, 642, 651, 659, 669]}}, "density_of_states": {"bin_width_cm-1": 40, "percent_of_modes": [3, 12, 13, 7, 9, 7, 11, 14, 3, 0, 0, 0, 0, 4, 3, 8, 7, 0]}, "mean_frequency_cm-1": 278, "mean_frequency_by_element_cm-1": {"Pb": 70, "Sb": 248, "F": 312}, "debye_temperature_of_the_mean_frequency_K": 534, "widest_gap_cm-1": 171, "branch_groups": [{"branches": 42, "range_cm-1": [0, 376], "kinetic_energy_percent": {"F": 75, "Pb": 14, "Sb": 11}}, {"branches": 4, "range_cm-1": [547, 582], "kinetic_energy_percent": {"F": 99}}, {"branches": 8, "range_cm-1": [618, 695], "kinetic_energy_percent": {"F": 84, "Sb": 16}}], "zero_point_energy_meV_per_atom": 51.8, "vibrational_free_energy_meV_per_atom": {"50 K": 51, "100 K": 48, "200 K": 32, "298 K": 8, "600 K": -104, "1000 K": -311}, "vibrational_entropy_J_per_K_mol_atoms": {"50 K": 3.7, "100 K": 9.5, "200 K": 19.7, "298 K": 27.4, "600 K": 43.1, "1000 K": 55.4}, "isochoric_heat_capacity_J_per_K_mol_atoms": {"50 K": 5.8, "100 K": 11.5, "200 K": 17.8, "298 K": 20.7, "600 K": 23.7, "1000 K": 24.5}, "isochoric_specific_heat_at_298_K_J_per_g_K": 0.404, "mean_on_site_force_constant_N_per_m": {"Pb": 92, "Sb": 803, "F": 149}, "rms_displacement_along_one_axis_at_298_K_Å": {"Pb": 0.129, "Sb": 0.097, "F": 0.133}, "rms_displacement_along_one_axis_at_0_K_Å": {"Pb": 0.039, "Sb": 0.035, "F": 0.067}, "rms_displacement_by_axis_at_298_K_Å": {"Pb": {"a": 0.136, "b": 0.124, "c": 0.126}, "Sb": {"a": 0.092, "b": 0.095, "c": 0.102}, "F": {"a": 0.127, "b": 0.131, "c": 0.142}}}, "ground_state": {"method": "r²SCAN+rVV10", "program": "dft", "energy_above_hull_meV_per_atom": 0, "magnetic_order": "none"}, "notes_on_the_results": {"notes": ["The zone's boundary is listed only where a wave doubles the cell. The softest mode there has 91% of its kinetic energy on Pb, and moves the atoms mostly along a. Pb moves furthest.", "The displacements are rough, since they rest on long waves that slide layers, chains or molecules past one another."]}, "run_times": {"this_property": ["r²SCAN+rVV10 single point, 244 runs: from 6 s (18 atoms, 48 k-points) to 25 s (36 atoms, 24 k-points) on 16 vCPUs, summing to 58 min.", "r²SCAN DFPT permittivity and Born charges with their ground state (18 atoms, 45 k-points, further k-points of its own for the field's response): 16 s on 16 vCPUs (AMD EPYC).", "phonopy, phonon spectrum and thermal properties from given force constants (18 atoms): 7 s on 4 vCPUs (AMD EPYC).", "phonopy, phonon density of states from given force constants (18 atoms): 4 s on 4 vCPUs (AMD EPYC).", "phonopy, phonon dispersion from given force constants (18 atoms): 2 s on 4 vCPUs (AMD EPYC).", "Together these used 16 vCPU-hours."]}}